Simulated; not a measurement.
{"formula": "Ba4PtSn", "space_group": "C2/c", "property": "orbital make-up of the electronic states", "method": {"name": "r²SCAN, with Löwdin's projections of the states", "program": "our DFT code", "known_error": "In our tests on 61 crystals, our DFT code and VASP agreed within 0.05 eV on a centre and 1 point on a share nine times in ten, but another choice of orbitals often changes a share by 10 to 60% of itself, and typically moves a centre by 0.1 eV, or by 0.3 for an early metal's d and 0.7 for a metal's p."}, "notes": ["Our DFT code projects the states on free atoms' orbitals, made orthogonal by Löwdin's method, and our own script averages over energy, so counts and shares are approximate.", "The values leave out spin–orbit coupling."], "caution": "Some of these results are doubtful; see the notes after them.", "values": {"filled_shells": null, "shares_at_the_fermi_level_percent": null}, "structure": {"cell": {"a": 10.513, "b": 15.455, "c": 7.751, "beta": 124.56}, "sites": [["Ba", "8f", 0.116, 0.1781, 0.088], ["Ba", "8f", 0.2203, 0.4469, 0.2868], ["Pt", "4e", 0, 0.0021, 0.25], ["Sn", "4e", 0, 0.6343, 0.25]], "relaxed_in": "r²SCAN", "starting_structure": "a calculated one from the Alexandria database"}, "ground_state": {"method": "r²SCAN", "program": "our DFT code", "energy_above_hull_meV_per_atom": 103, "magnetic_order": "ferromagnetic", "kind_of_order_is_decided_in_this_method": false}, "notes_on_the_results": {"notes": ["A run for this analysis departs from the ground state's: a moment differs by 0.40 μB. So one of the two isn't converged, or they are in different states. For that reason its figures, which follow, don't count as the crystal's values. Filled states per atom, of the shells that this analysis covers, with their centre, and in brackets their mean energies around the 10% and the 90% mark: Ba 5p, 6.0 electrons at −14.41 eV (−14.74 to −14.15); Pt 5d, 9.5 electrons at −2.92 eV (−3.16 to −2.55); Sn 5s, 1.8 electrons at −6.61 eV (−6.72 to −5.80); Sn 5p, 4.3 electrons at −1.19 eV (−2.24 to −0.59). Energies are from the Fermi level, and states are counted down to −12 eV, or −17 for Ba 5p, Sn 5s and Sn 5p. A shell may have gaps between its marks, and a little weight in a distant band can pull either one far out.", "A run for this analysis departs from the ground state's: a moment differs by 0.40 μB. So one of the two isn't converged, or they are in different states. For that reason its figures, which follow, don't count as the crystal's values. States at the Fermi level, per eV and per atom of each element: Ba 5d 0.723, Pt 5d 0.072, Sn 5s 0.011 and Sn 5p 0.352. So the states there are 71% Ba 5d, 2% Pt 5d, 9% Sn 5p and 19% in other orbitals. The d shell of Ba is wide enough to take in part of its neighbours' states, so its share can be too high. All the states, of both spins, per eV and atom: 0.682 at the Fermi level. Below it they average 0.810 over 0.3 eV and 0.696 over 1.5 eV, and above it 0.960 and 1.134. Within 1.5 eV of the Fermi level, and averaged over about 0.1 eV, that density is highest (1.44) at +0.90 eV. It is lowest (0.047) at −0.65 eV.", "The remaining notes are on the crystal's structure and ground state.", "The magnetic order is undecided, since no order with opposed spins was tried. DFT often gives a metal weak moments that the real one lacks, so this one's may not be real."]}, "run_times": {"this_property": ["Our DFT code, r²SCAN single point with density of states, 4 runs (12 atoms, 10×10×10 k-mesh for the density of states, spin-polarised): from 5.5 min (5×5×5 k-mesh) to 16 min (8×8×8 k-mesh) on 16 vCPUs, summing to 36 min.", "Of these, the runs added for the analysis of the shells (methods run: r²SCAN) used 3.9 vCPU-hours.", "Of these, the runs added for the analysis of the Fermi level (methods run: r²SCAN) used 5.8 vCPU-hours.", "A calculation may also rest on runs that weren't added for it."]}}